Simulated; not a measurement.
{"formula": "Ca2NiO3Br", "space_group": "P4/nmm", "property": "one free layer's structure and bands, and the energy to peel it off the crystal", "method": {"name": "r²SCAN+U+rVV10 (U = 2.4 eV on Ni)", "program": "dft", "known_error": "Layers with moments or a Hubbard U are all but untested against measurement, and in our tests of r²SCAN+rVV10 on others its exfoliation energies lay within the wide scatter of measurements for three crystals and 35% under the one measurement for a fourth, and of gapless layers only graphene has been compared, whose work function it put 0.3 eV too low."}, "notes": ["The layer's gap and levels depend on the Hubbard U, and on the program: in our tests on three such layers, two programs' gaps differed by 0.03 to 0.5 eV.", "The layer's values leave out spin–orbit coupling.", "The free layer keeps the order of spins that it has within the crystal, and no other was tried.", "The shortest contact between the crystal's layers is Br–Br.", "The layer was relaxed with about 14 Å of vacuum between its images, keeping its symmetry, and wasn't tested for distortions or unstable vibrations. Its cell is converged to about 0.3% by its stress, with any steps made between relaxations in fixed cells.", "The space group and the ground state are the bulk crystal's, as are the sizes of the errors in the later notes, though their warnings about the method hold for the layer too.", "The remaining notes are on the crystal's structure and ground state.", "r²SCAN+U+rVV10 can choose the wrong magnetic order, or give one to a crystal that really has none."], "caution": "Some of these results are doubtful; see the notes after them.", "structure": {"free_layer": {"layer_group_in_its_standard_setting": "p4/nmm", "cell": {"a": 3.724, "b": 3.724, "gamma": 90.0}, "columns": ["element", "x", "y", "height_Å", "moment_within_its_sphere_μB"], "atoms": [["Ca", 0.5, 0.5, -4.606, 0.0], ["Ca", 0.5, 0.5, -1.271, 0.0], ["Ca", 0.0, 0.0, 1.271, 0.0], ["Ca", 0.0, 0.0, 4.606, 0.0], ["Ni", 0.0, 0.0, -2.863, 1.07], ["Ni", 0.5, 0.5, 2.863, 1.07], ["O", 0.0, 0.5, -3.131, -0.09], ["O", 0.5, 0.0, -3.131, -0.09], ["O", 0.0, 0.0, -0.96, 0.01], ["O", 0.5, 0.5, 0.96, 0.01], ["O", 0.0, 0.5, 3.131, -0.09], ["O", 0.5, 0.0, 3.131, -0.09], ["Br", 0.0, 0.0, -6.035, 0.01], ["Br", 0.5, 0.5, 6.035, 0.01]], "relaxed_in": "r²SCAN+U+rVV10 (U = 2.4 eV on Ni)"}, "bulk_crystal": {"origin_choice": 2, "cell": {"a": 3.731, "c": 14.834}, "sites": [["Ca", "2c", 0.25, 0.25, 0.0857], ["Ca", "2c", 0.25, 0.25, 0.3099], ["Ni", "2c", 0.25, 0.25, 0.8072], ["O", "2c", 0.25, 0.25, 0.9354], ["O", "4f", 0.75, 0.25, 0.2106], ["Br", "2c", 0.25, 0.25, 0.5953]], "relaxed_in": "r²SCAN+U+rVV10 (U = 2.4 eV on Ni)", "starting_structure": "a calculated one, made by putting other elements into a structure from the Materials Project or the Crystallography Open Database and relaxing it with the learned potential PET-OMat"}}, "values": {"exfoliation_energy_meV_per_Å2": 18.2, "exfoliation_energy_meV_per_atom": 18, "layer_band_gap_eV": 0.0, "layer_states_at_fermi_level_per_eV_per_atom": 0.15, "layer_band_overlap_eV": 0.41, "layer_gap_of_one_spin_eV": 1.91, "layer_work_function_eV": 6.6, "layer_magnetic_order": "ferromagnetic", "layer_net_moment_μB_per_formula_unit": 1.0, "layer_thickness_between_outermost_nuclei_Å": 12.07, "layer_strain_when_freed_percent": -0.2, "layer_spacing_in_the_crystal_Å": 14.83, "shortest_contact_between_layers_Å": 3.87}, "ground_state": {"method": "r²SCAN+U+rVV10", "program": "dft", "energy_above_hull_meV_per_atom": 41, "magnetic_order": "ferromagnetic", "kind_of_order_is_decided_in_this_method": false}, "notes_on_the_results": {"notes": ["The layer's bands overlap only slightly, and the method makes gaps too narrow, so the real layer may have one.", "The layer is a half-metal, whose Fermi level lies in the gap of one spin.", "Its electrons with a Hubbard U keep the orbitals that they fill in the crystal.", "The remaining notes are on the crystal's structure and ground state.", "The magnetic order is undecided, since the lowest states are too close to rank with confidence.", "The Ni ions lie on a symmetry axis and, by a rough count from the net moment, may have their d level partly filled, and no run started from a Jahn–Teller distortion that alternates from ion to ion. So r²SCAN+U+rVV10 could have missed a gap that needs such a distortion, or an order of the orbitals or charges.", "The crystal comes out as a metal with its U, which suits insulators: a U favours moments, and an order of charges or orbitals that would open a gap can be missed."]}, "run_times": {"this_property": ["r²SCAN+U+rVV10 single point, 4 runs (14 atoms, spin-polarised): from 29 s (1,125 k-points) to 2.5 min (225 k-points, cell with vacuum) on 16 vCPUs, summing to 5.8 min.", "r²SCAN+U+rVV10 relaxation in a fixed cell, 3 runs (14 atoms, 225 k-points, spin-polarised, cell with vacuum, 5 steps): 2.3 to 3.5 min each on 16 vCPUs (Intel Xeon), summing to 8.6 min.", "r²SCAN+U+rVV10 single point with band energies, 5 runs (14 atoms, 225 k-points, spin-polarised, cell with vacuum): from 40 s (bands at 12 k-points) to 3.6 min (bands at 240 k-points) on 16 vCPUs, summing to 11 min.", "Together these used 6.8 vCPU-hours."]}}